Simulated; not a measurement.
{"formula": "AgTi2S4", "space_group": "C2/m", "property": "relaxed structure and formation energy", "method": {"name": "r²SCAN", "program": "dft", "known_error": "On compounds other than oxides and halides in our tests, it missed measured formation enthalpies by 0.06 eV per atom and volumes by 1.6% on average. Its competing phases and elements may have used any of our builds. Put on one zero, their energies agreed within 0.13 meV per atom in nine of ten, but about one magnetic run in fifty ended in another state."}, "notes": ["A learned potential took the relaxation's first steps, and DFT finished it. No distortion of lower symmetry was looked for, except any that an order of spins or orbitals brings, so the crystal may be unstable against one.", "The hull is built from a list of measured and predicted phases of these elements, in the same method. Most of those were relaxed by a learned potential and then loosely by DFT, which in a few left the potential's cell as it was.", "In our tests the cohesive energies of 22 transition metals missed by 0.4 eV per atom on average, and a compound carries its elements' errors in proportion.", "The states at the Fermi level are averaged over about 0.1 eV.", "A label such as S1 counts that element's sites, in the structure's order.", "The formation energy is relative to fcc Ag, ω-Ti (lower in r²SCAN than its usual form) and orthorhombic S₈."], "caution": "Some of these results are doubtful; see the notes after them.", "values": {"formation_energy_eV_per_atom": -1.269, "energy_above_hull_meV_per_atom": 19, "cohesive_energy_eV_per_atom": 4.71, "band_gap_eV": 0.0, "states_at_fermi_level_per_eV_per_atom": 0.55, "unenhanced_sommerfeld_coefficient_mJ_per_K2_per_mol_of_atoms": 1.29, "density_g_per_cm3": 4.12, "volume_Å3_per_atom": 19.09, "magnetic_order": "ferromagnetic", "kind_of_order_is_decided_in_this_method": false, "net_moment_μB_per_formula_unit": 0.54, "dimensions_of_bonding": 3, "is_polar": false, "nearest_neighbours_Å": {"Ti–S": 2.43, "Ag–S": 2.64}, "neighbours": {"Ag": "6 S (2 at 2.64 and 4 at 2.74 Å) and 2 Ti at 3.25 Å [AgS₆ octahedron, angles 78 to 102°]", "Ti": "6 S (2 at 2.43, 2 at 2.45 and 2 at 2.47 Å) and 1 Ag at 3.25 Å [TiS₆ octahedron]", "S1": "3 Ti (2 at 2.43 and 1 at 2.45 Å) and 1 Ag at 2.64 Å", "S2": "3 Ti (1 at 2.45 and 2 at 2.47 Å) and 2 Ag at 2.74 Å"}, "shortest_distances_of_other_pairs_Å": {"Ti–Ti": 3.38, "Ag–Ag": 3.46}, "lowest_mixture_of_other_formulas": [{"formula": "AgTi4S8", "space_group": "C2/m", "share_of_atoms": 0.929, "formation_energy_eV_per_atom": -1.387, "structure_is_by_analogy": true}, {"formula": "Ag", "share_of_atoms": 0.071}], "energy_above_that_mixture_meV_per_atom": 19}, "structure": {"cell": {"a": 14.133, "b": 3.461, "c": 5.975, "beta": 113.88}, "sites": [["Ag", "2a", 0, 0, 0], ["Ti", "4i", 0.2515, 0, 0.2448], ["S", "4i", 0.1385, 0, 0.8068], ["S", "4i", 0.3585, 0, 0.6853]], "relaxed_in": "r²SCAN", "before_relaxation": {"source": "a calculated one from the Alexandria database", "space_group": "C2/m", "cell": {"a": 14.238, "b": 3.451, "c": 5.957, "beta": 113.23}, "sites": [["Ag", "2a", 0, 0, 0], ["Ti", "4i", 0.2506, 0, 0.2437], ["S", "4i", 0.1389, 0, 0.8077], ["S", "4i", 0.3586, 0, 0.6831]]}}, "notes_on_the_results": {"notes": ["Through its 6 S, Ag shares faces with 2 Ti, edges with 2 Ag, and corners with 12 Ti. Through its 6 S, Ti shares a face with 1 Ag, edges with 6 Ti, and corners with 6 Ag.", "Another structure of this formula, one built by analogy with a form of CuTi₂S₄, in space group Fd-3m, lies 4 meV per atom above the crystal, which counts as a tie, and its volume is about 2% larger.", "The relaxed crystal is itself among the listed phases, one from Alexandria.", "The magnetic order is undecided, since the lowest states are too close to rank with confidence. DFT often gives a metal weak moments that the real one lacks, so this one's may not be real."]}, "run_times": {"relaxation_and_ground_state": ["The learned potential PET-MAD, first guess at the structure, which DFT may not use (7 atoms): 15 s on 4 vCPUs (AMD EPYC).", "r²SCAN single point, 2 runs (7 atoms): 10 s (64 k-points, spin-polarised) and 12 s (405 k-points, light settings) on 4 vCPUs (AMD EPYC).", "r²SCAN single point, 21 runs: from 8 s (7 atoms, 405 k-points, spin-polarised, light settings) to 25 s (14 atoms, 216 k-points, spin-polarised, light settings) on 16 vCPUs (AMD EPYC), summing to 4.9 min.", "r²SCAN relaxation, 2 runs (7 atoms): 14 s (784 k-points, 4 steps) and 21 s (405 k-points, spin-polarised, 6 steps) on 16 vCPUs (AMD EPYC).", "r²SCAN single point with band energies (7 atoms, 784 k-points, bands at 462 k-points, spin-polarised): 21 s on 16 vCPUs (AMD EPYC).", "Together these used 96 vCPU-minutes."]}}